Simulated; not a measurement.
{"formula": "CsRbPbSe2", "space_group": "C2/m", "property": "orbital make-up of the electronic states", "method": {"name": "r²SCAN+rVV10, with Löwdin's projections of the states", "program": "our DFT code", "known_error": "In our tests on 61 crystals, our DFT code and VASP agreed within 0.05 eV on a centre and 1 point on a share nine times in ten, but another choice of orbitals often changes a share by 10 to 60% of itself, and typically moves a centre by 0.1 eV, or by 0.3 for an early metal's d and 0.7 for a metal's p."}, "notes": ["Our DFT code projects the states on free atoms' orbitals, made orthogonal by Löwdin's method, and our own script averages over energy, so counts and shares are approximate.", "A shell's centre is the mean energy of the middle 80% of its filled states, over all its element's atoms, and its marks are the means around their 10% and 90% points. Its count includes its share of the bonds, so a formally empty shell has one too.", "Energies are from the valence-band top, and states are counted down to −17 eV. A shell may have gaps between its marks, so its centre is a mean and needn't be a level. Weight in a distant band can pull a mark far out, and the centre too.", "The shares of the highest filled and the lowest empty state are means over any states that are degenerate with them. Those within 0.3 eV can differ, since a flatter band nearby can outweigh that state.", "The rest of the states lies in shells that aren't named, such as most elements' outer s, or in no orbital, as between the atoms. Most metals' empty p shells aren't projected on, so their neighbours' counts and shares take in part of that weight.", "The empty d shell of Cs isn't projected on, so the other atoms' shares take in part of that weight.", "These states are calculated without spin–orbit coupling, which would split Cs 5p, Pb 6p, Rb 4p and Se 4p."], "caution": "The crystal's structure or ground state is in some doubt; see the notes after the results.", "values": {"filled_shells": {"Cs 5p": {"electrons_per_atom": 6.0, "centre_eV": -8.41, "lower_mark_eV": -8.6, "upper_mark_eV": -8.3}, "Rb 4p": {"electrons_per_atom": 6.0, "centre_eV": -10.96, "lower_mark_eV": -11.4, "upper_mark_eV": -10.8}, "Pb 6s": {"electrons_per_atom": 1.8, "centre_eV": -7.39, "lower_mark_eV": -10.5, "upper_mark_eV": -3.1}, "Pb 6p": {"electrons_per_atom": 2.0, "centre_eV": null, "lower_mark_eV": null, "upper_mark_eV": -0.8}, "Se 4p": {"electrons_per_atom": 4.9, "centre_eV": -1.19, "lower_mark_eV": -3.1, "upper_mark_eV": -0.4}}, "shares_within_0.3_eV_of_the_valence_band_top_percent": {"Se 4p": 76, "Pb 6s": 12, "Pb 6p": 8, "the rest": 4}, "shares_within_0.3_eV_of_the_conduction_band_bottom_percent": {"Pb 6p": 61, "Se 4p": 20, "Pb 6s": 6, "the rest": 13}, "shares_of_the_highest_filled_state_percent": {"Se 4p": 77, "Pb 6s": 13, "Pb 6p": 7, "the rest": 3}, "shares_of_the_lowest_empty_state_percent": {"Pb 6p": 63, "Se 4p": 15, "Pb 6s": 7, "the rest": 16}}, "structure": {"cell": {"a": 17.493, "b": 4.57, "c": 11.601, "beta": 101.32}, "sites": [["Cs", "4i", 0.1264, 0, 0.1198], ["Rb", "4i", 0.1623, 0, 0.5703], ["Pb", "4i", 0.4908, 0, 0.3362], ["Se", "4i", 0.0612, 0, 0.8077], ["Se", "4i", 0.3541, 0, 0.6505]], "relaxed_in": "r²SCAN+rVV10", "starting_structure": "a calculated one from the Alexandria database"}, "ground_state": {"method": "r²SCAN+rVV10", "program": "our DFT code", "energy_above_hull_meV_per_atom": 87, "magnetic_order": "none"}, "notes_on_the_results": {"notes": ["Part of Pb 6p lies far down, among the s bands, which pull its lower mark down to −10.2 eV, and can pull its centre too, which comes out at −2.60 eV, so neither is given as a value.", "The highest energy at which Cs 5p holds most of the states is −8.25 eV, and the next band begins 0.30 eV above that. The highest energy at which Rb 4p holds most of the states is −10.65 eV, and the next band begins 2.00 eV above that.", "The remaining notes are on the crystal's structure and ground state.", "Spin–orbit coupling narrows the gap in r²SCAN+rVV10 little, if at all. In our tests on such compounds of Pb, Bi or Po, that gap was typically 20 to 30% narrower than HSE06's, which may itself be too wide."]}, "run_times": {"this_property": ["Our DFT code, r²SCAN+rVV10 single point with density of states (10 atoms, 108 k-points, 845-point k-mesh for the density of states): 33 s on 16 vCPUs (AMD EPYC)."]}}